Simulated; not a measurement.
{"formula": "Na4Y3InO8", "space_group": "R-3m", "property": "refractive index and optical absorption", "method": {"name": "r²SCAN by independent particles, moved to HSE06's gap, without excitons, local fields, phonons or spin–orbit coupling", "program": "dft", "known_error": "In our tests on 54 crystals with direct gaps over 1.2 eV, it missed the refractive index measured below the gap by 3% on average, while Abbe numbers were about a quarter too high, and absorption near the edge was often only half the measured."}, "notes": ["The remaining notes are on the crystal's structure and ground state.", "The gap in r²SCAN is typically 20 to 30% too narrow, by our tests."], "values": {"refractive_index_at_long_wavelengths": 1.82, "electronic_permittivity": 3.31, "refractive_index_at_589_nm": 1.85, "refractive_index_at_589_nm_by_polarisation": {"across c": 1.88, "along c": 1.79}, "birefringence_at_long_wavelengths": 0.084, "birefringence_at_589_nm": 0.091, "abbe_number": 37, "onset_of_direct_absorption_at_1_per_μm_eV": 4.62, "onset_above_band_gap_eV": 0.14, "onset_of_direct_absorption_at_10_per_μm_eV": 5.48, "direct_absorption_at_589_nm_per_μm": 0, "efficiency_of_an_ideal_solar_cell_0.5_μm_thick_by_direct_absorption_percent": 0.0}, "structure": {"cell": {"a": 6.717, "c": 16.505}, "sites": [["Na", "3a", 0, 0, 0], ["Na", "9e", 0.5, 0, 0], ["Y", "9d", 0.5, 0, 0.5], ["In", "3b", 0, 0, 0.5], ["O", "6c", 0, 0, 0.2372], ["O", "18h", 0.164, 0.836, 0.5719]], "relaxed_in": "r²SCAN", "starting_structure": "a calculated one from the Alexandria database"}, "ground_state": {"method": "r²SCAN", "program": "dft", "energy_above_hull_meV_per_atom": 30, "magnetic_order": "none"}, "notes_on_the_results": {"notes": ["Every transition is moved up by 0.95 eV, which makes the least direct gap 4.59 eV, as in HSE06. The band gap in HSE06 is 4.48 eV, and without phonons nothing is absorbed between the two. The calculated cell is nearly 4 copies of a smaller one, whose bands it folds together, so the least direct gap here may be an indirect gap of that smaller cell.", "The transition across r²SCAN's least direct gap, at Γ in this cell's folded zone, is allowed: its Kane energy 2|p|²/m is 2.81 eV, as a mean over polarisations (4.2 across c and 0.00 along c). That is summed over the 2 transitions within about 0.03 eV of the lowest. Another strong transition lies only 0.15 eV higher, and isn't counted.", "Some polarisation reaches 1 per μm at 4.60 eV, and at 4.74 eV all of them do, a spread of 0.14 eV. By axis, it is first reached at 4.60 eV across c and 4.74 eV along c.", "Up to 12 eV, the mean ε₂, smoothed by 0.1 eV, has peaks of 3.6 at 7.1 eV and 4.5 at 8.7 eV.", "The onsets share the error of HSE06's gap. In our tests on crystals other than halides to which it gave 4 to 6 eV, HSE06 missed 14 measured band gaps by 0.4 eV on average, nearly always too narrow, and 28 edges of absorption by as much, either way."]}, "run_times": {"this_property": ["HSE06 single point with band energies (16 atoms, 3×3×3 k-mesh, bands at 4 k-points): 22 s on 16 vCPUs (Intel Xeon).", "r²SCAN single point with independent-particle optics (16 atoms, 108 k-points, 128 bands, k·p interpolation between the k-points): 42 s on 4 vCPUs (Intel Xeon).", "r²SCAN single point with independent-particle optics (16 atoms, 108 k-points, 1 k-point for the optics, 43 empty bands): 25 s on 4 vCPUs (Intel Xeon).", "Together these used 10 vCPU-minutes."]}}